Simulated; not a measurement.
{"formula": "CsPdF6", "space_group": "R-3m", "property": "band gap", "method": {"name": "HSE06, without phonons or spin–orbit coupling", "program": "The DFT code, with its own PAW data", "known_error": "In our one test on a magnet of a 4d or 5d metal HSE06's gap was about 2 eV wider than the measured one, and in 44 magnetic insulators of 3d metals it missed by 0.7 eV on average."}, "notes": ["The remaining notes are on the crystal's structure and ground state.", "Without a U, r²SCAN can turn an insulating oxide or halide with moments into a metal.", "r²SCAN can give a metal moments that are too large, or that the real one lacks, and can choose the wrong order."], "caution": "The crystal's structure or ground state is in some doubt; see the notes after the results.", "values": {"band_gap_eV": 1.29, "gap_type": null, "least_direct_gap_eV": null, "sizes_of_the_largest_moments_within_atomic_spheres_μB": {"Pd": 0.5}}, "structure": {"cell": {"a": 7.934, "c": 7.915}, "sites": [["Cs", "3a", 0, 0, 0], ["Pd", "3b", 0, 0, 0.5], ["F", "18h", 0.1109, 0.8891, 0.6386]], "relaxed_in": "r²SCAN", "starting_structure": "a calculated one from the Alexandria database"}, "ground_state": {"method": "r²SCAN", "program": "dft", "energy_above_hull_meV_per_atom": 8, "band_gap_eV": 0.0, "magnetic_order": "ferromagnetic"}, "notes_on_the_results": {"notes": ["By itself the majority spin has a gap of 4.53 eV, and the minority spin one of 1.29.", "The band edges were sought over the whole zone, but the least direct gap wasn't.", "HSE06's state is the lowest that the DFT code found in a search among other orbitals, spin states and valences, in the ground state's cell and magnetic order.", "It lies 38 meV per atom below the state that HSE06 reaches without a search, which has no gap.", "Its electrons have less symmetry than the structure, which wasn't relaxed in that state.", "A distortion would probably widen the gap.", "The search can miss a lower state, and doesn't try orders of the charges or orbitals that need a larger cell.", "The gap is from a k-mesh of 125 points, and changes by under 1% on one of 343.", "The structure was relaxed as a metal's, since r²SCAN leaves it no gap.", "The remaining notes are on the crystal's structure and ground state.", "The crystal lies 8 meV per atom above another structure of this formula, one from our own calculations in space group R-3.", "The Pd ions lie on a symmetry axis and, by a rough count from the net moment, may have their d level partly filled. Uniform strains that split it led to no clearly lower state, but no run started from a Jahn–Teller distortion that alternates from ion to ion. So r²SCAN could have missed a gap that needs such a distortion, or an order of the orbitals or charges."]}, "run_times": {"this_property": ["HSE06 single point (8 atoms, 5×5×5 k-mesh, spin-polarised): 35 s on 16 vCPUs (Intel Xeon).", "HSE06 search for a lower state of the electrons (8 atoms, 5×5×5 k-mesh, spin-polarised): 16 min on 16 vCPUs (Intel Xeon).", "HSE06 single point with a search for the band edges (8 atoms, 5×5×5 k-mesh, spin-polarised): 39 s on 16 vCPUs (Intel Xeon).", "HSE06 single point with a search for the band edges, on a denser k-mesh (8 atoms, 7×7×7 k-mesh, spin-polarised): 1.8 min on 16 vCPUs (Intel Xeon).", "Together these used 5.1 vCPU-hours."]}}